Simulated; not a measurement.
{"formula": "Sr3AlAs3", "space_group": "Cmce", "property": "band gap under pressure", "method": {"name": "r²SCAN+rVV10, from cells of slightly less and more volume with the shape and atoms relaxed, at 0 K", "program": "dft", "known_error": "In our tests of r²SCAN on nine mostly stiff crystals without moments, the gap's dE/d ln V was on average 1.0 eV from the measured one and its dE/dP 7 meV per GPa, though a soft crystal's error per GPa can be many times that."}, "notes": ["The remaining notes are on the crystal's structure and ground state.", "The gap in r²SCAN+rVV10 is typically 20 to 30% too narrow, by our tests."], "caution": "The crystal's structure or ground state is in some doubt; see the notes after the results.", "values": {"gap_slope_with_pressure_meV_per_GPa": -22.2, "gap_slope_with_log_volume_eV": 1.07, "least_direct_gap_slope_with_log_volume_eV": 1.07, "hydrostatic_bulk_modulus_GPa": 48.0}, "structure": {"cell": {"a": 19.129, "b": 6.564, "c": 12.688}, "sites": [["Sr", "8f", 0, 0.174, 0.1512], ["Sr", "16g", 0.1769, 0.1877, 0.8687], ["Al", "8d", 0.4153, 0, 0], ["As", "8f", 0, 0.2096, 0.3976], ["As", "16g", 0.1586, 0.2042, 0.6201]], "relaxed_in": "r²SCAN+rVV10", "starting_structure": "a measured one from the Crystallography Open Database"}, "ground_state": {"method": "r²SCAN+rVV10", "program": "dft", "energy_above_hull_meV_per_atom": 0, "band_gap_eV": 1.27, "magnetic_order": "none"}, "notes_on_the_results": {"notes": ["With 2% less and more volume (steps of 0.02 in ln V), and the shape and atoms relaxed, the pressure changes by +1.00 and −0.92 GPa, which is a bulk modulus of 48.0 GPa. Each 1% of volume changes a by 0.35%, b by 0.36% and c by 0.30%.", "The r²SCAN+rVV10 gap changes by −22 meV when squeezed and by +21 meV when stretched, so dE/d ln V is 1.07 eV and dE/dP is −22.2 meV per GPa.", "The gap stays direct, so the least direct gap has nearly the same slope.", "The remaining notes are on the crystal's structure and ground state.", "Learned potentials relaxed some other structures of this formula and put them higher, and DFT didn't calculate them, so one may still be lower."]}, "run_times": {"this_property": ["r²SCAN+rVV10 relaxation in a fixed cell, 6 runs (28 atoms, 48 k-points): from 20 s (1 step) to 51 s (4 steps) on 16 vCPUs (AMD EPYC), summing to 4.0 min.", "r²SCAN+rVV10 single point with band energies, 3 runs (28 atoms, 12 k-points, bands at 46 k-points): 25 to 30 s each on 16 vCPUs (AMD EPYC), summing to 82 s.", "Together these used 86 vCPU-minutes."]}}